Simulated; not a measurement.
{"formula": "SrPb2MgCl8", "space_group": "P2/m", "property": "spin–orbit splittings at the band edges", "method": {"name": "r²SCAN with spin–orbit coupling", "program": "dft", "known_error": "In our tests on 11 semiconductors with no atom heavier than tellurium, r²SCAN's split-off energies were typically 5% under the measured ones (in Carrier and Wei, arXiv:cond-mat/0403409), while its gaps are usually too narrow, and its spin splittings have had only one test against measurement (Sakano et al., arXiv:1205.3005)."}, "notes": ["The bands, and so the gap, were made self-consistent with spin–orbit coupling, with no atom moved.", "The crystal has an inversion, which with time reversal keeps every level twofold, so no band's spins are split.", "Coordinates of k are in the reciprocal axes of the conventional cell.", "The remaining notes are on the crystal's structure and ground state.", "Without spin–orbit coupling, the gap in r²SCAN+rVV10 of a halide of Tl or Pb is typically about 10% too narrow.", "With spin–orbit coupling a gap in r²SCAN+rVV10 is usually too narrow, so it needn't be nearer the real one than the gap without."], "values": {"r²SCAN_gap_without_the_coupling_eV": 4.11, "r²SCAN_gap_with_the_coupling_eV": 3.4, "valence_top_at": "zone-boundary point k = (0.5, 0, 0)", "conduction_bottom_at": "zone-boundary point k = (0.5, 0, 0)", "valence_spin_splitting_meV": 0, "valence_spin_splitting_coefficient_α_eV_Å": 0, "conduction_spin_splitting_meV": 0, "conduction_spin_splitting_coefficient_α_eV_Å": 0}, "structure": {"cell": {"a": 6.307, "b": 8.394, "c": 6.526, "beta": 90.26}, "sites": [["Sr", "1a", 0, 0, 0], ["Pb", "2l", 0.5, 0.2653, 0.5], ["Mg", "1b", 0, 0.5, 0], ["Cl", "2m", 0.2531, 0, 0.6389], ["Cl", "2n", 0.2211, 0.5, 0.6781], ["Cl", "4o", 0.2315, 0.279, 0.1402]], "relaxed_in": "r²SCAN+rVV10", "starting_structure": "a calculated one from the Alexandria database"}, "ground_state": {"method": "r²SCAN+rVV10", "program": "dft", "energy_above_hull_meV_per_atom": 77, "magnetic_order": "none"}, "notes_on_the_results": {"notes": ["Without the coupling, the conduction edge at the zone-boundary point k = (0.5, 0, 0) has three levels within 555 meV. With it, the second pair of levels there lies 454 meV higher than the first, and the third 1.33 eV higher. The closest fit to one threefold level has a split-off energy of 1.03 eV, with the reverse of the coupling's sign in p orbitals. That doesn't count as a value, since levels so far apart may be unrelated, and fit by chance.", "Without the coupling, the valence edge isn't a threefold level that lies clear of the other bands, so it gets no split-off energy."]}, "run_times": {"this_property": ["r²SCAN single point, 2 runs (12 atoms): 14 s (36 k-points) and 25 s (108 k-points) on 4 vCPUs (Intel Xeon).", "r²SCAN single point with band energies (12 atoms, 36 k-points, bands at 90 k-points): 16 s on 16 vCPUs (Intel Xeon).", "r²SCAN single point with band energies, 2 runs (12 atoms, 36 k-points): 15 s (bands at 17 k-points) and 17 s (bands at 10 k-points) on 4 vCPUs (Intel Xeon).", "r²SCAN+SOC single point with band energies (12 atoms, 36 k-points, with a search for the band edges over many further k-points): 23 s on 16 vCPUs (Intel Xeon).", "Together these used 15 vCPU-minutes."]}}